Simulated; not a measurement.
{"formula": "V2O3", "space_group": "R-3c", "property": "relaxed structure and ground state", "method": {"name": "BEEF-vdW", "program": "VASP 6.6.1", "in_general": "The crystal is relaxed with density functional theory in VASP, a plane-wave PAW code, using BEEF-vdW, a nonlocal van der Waals functional that was trained on molecules, solids and surfaces, with spin. DFT starts from a learned potential's guess (PET-MAD or PET-OMat) where that lies near the starting structure, and from the starting structure too where the guess goes far. A few collinear magnetic orders are tried wherever a moment survives, and the relaxation keeps the starting symmetry unless such an order lowers it. All this is at 0 K, for perfectly ordered crystals, without zero-point energy, spin–orbit coupling or a Hubbard U. VASP gives the energies, forces and stresses, and our own optimiser moves the atoms and the cell, with the stress corrected for the finite cutoff.", "caveats": ["The ground state's runs didn't search the filling of the open d or f shell, so a state of lower energy, perhaps with a gap, may have been missed."]}, "caution": "Some of these results are doubtful; see the notes after them.", "structure": {"cell": {"a": 4.952, "c": 14.277}, "sites": [["V", "12c", 0, 0, 0.1554], ["O", "18e", 0.3176, 0, 0.25]], "relaxed_in": "BEEF-vdW", "starting_structure": "a measured one from the Crystallography Open Database", "before_relaxation": {"space_group": "R-3c", "cell": {"a": 4.942, "c": 14.016}, "sites": [["V", "12c", 0, 0, 0.1533], ["O", "18e", 0.3198, 0, 0.25]]}}, "values": {"volume_Å3_per_atom": 10.11, "density_g_per_cm3": 4.93, "formation_energy_eV_per_atom": -2.285, "band_gap_eV": 0.0, "magnetic_order": "antiferromagnetic", "net_spin_moment_μB_per_formula_unit": 0.0, "largest_atomic_spin_moment_μB": 1.3}, "measured": ["Measured at an unlisted temperature: a = 4.942 Å and c = 14.016 Å (Rozier et al., Zeitschrift für anorganische und allgemeine Chemie 628, 1236, 2002; COD 1532124). The relaxed volume is 2.3% larger. In the measured cell, the relaxed fractional coordinates put every atom within 0.03 Å of its measured place."], "notes_on_the_results": {"notes": ["Relaxed V₂O₃: space group R-3c, 10 atoms in the primitive cell, 10.11 Å³ per atom, 4.93 g/cm³", "Neighbours: V has 6 O (3 at 1.98 and 3 at 2.07 Å) [VO₆ octahedron, angles 82 to 95°]. O has 4 V (2 at 1.98 and 2 at 2.07 Å). The shortest V–V distance is 2.70 Å.", "Formation energy: −2.285 eV per atom, from bcc V (space group Im-3m) and O₂ molecules.", "Magnetism: undecided, since the states that were compared may fill their orbitals differently. The results here are for the one that ends lowest, which is antiferromagnetic, with no net moment. Spins are opposed in all of the V–V pairs at 2.70 Å and in 1/3 at 2.88 Å. The moments within atomic spheres, whose radii are about 0.4 of each atom's shortest bond and so grow with it, are V ±1.30 μB.", "This is the lowest state found from 17 collinear starts. On the structure relaxed from parallel spins, rougher runs with fewer k-points give the states these energies in meV per V, by the share of V–V pairs that are opposed: this order (all at 2.77 Å, 1/3 at 2.92 Å and 2/3 at 3.74 Å), −19.1; half at 2.77 Å, all at 2.92 Å and half at 3.74 Å, −18.1; all at 2.77 Å, half at 2.92 Å and half at 3.74 Å, −17.5; all at 2.77 Å, 2/3 at 2.92 Å and 1/3 at 3.74 Å, −17.1; parallel, 0. With each relaxed and with the full k-points, this state lies 44 meV per V below parallel spins. The list leaves out further states, from −10.1 up.", "This order drops a symmetry axis through the V ions, whose partly filled d level can then take a filling of its orbitals that parallel spins may have missed. So its difference from parallel spins may not be a coupling of the spins and isn't counted as one, and the order is in doubt.", "This order shifts atoms by up to 0.04 Å, which is averaged out in the structure above. Before that averaging, V has 6 O at 1.95 to 2.09 Å.", "Band gap (BEEF-vdW): none, so it is a metal. The density of states at the Fermi level, averaged over about 0.1 eV, is 0.42 per eV per atom."], "on_the_method": {"caveats": ["This order drops a symmetry axis through the V ions, whose partly filled d level can then take a filling of its orbitals that parallel spins may have missed. So its difference from parallel spins may not be a coupling of the spins and isn't counted as one, and the order is in doubt."]}}, "run_times": {"this_calculation": ["VASP, BEEF-vdW single point, 14 runs (10 atoms): from 37 s (162 k-points, light settings) to 20 min (200 k-points, spin-polarised, light settings) on 16 vCPUs, summing to 42 min.", "VASP, BEEF-vdW single point, 12 runs (20 atoms, spin-polarised): from 82 s (81 k-points, light settings) to 16 min (100 k-points, light settings) on 32 vCPUs, summing to 69 min.", "The learned potential PET-OMat, finite-difference Hessian to precondition DFT's relaxation, 7 runs: from 11 s (10 atoms) to 13 s (20 atoms) on 4 vCPUs (AMD EPYC), summing to 84 s.", "VASP, BEEF-vdW relaxation, 2 runs (10 atoms, 6×6×6 k-mesh, spin-polarised): 7.2 min (5 steps) and 11 min (6 steps) on 16 vCPUs (AMD EPYC).", "VASP, BEEF-vdW relaxation, 5 runs (20 atoms, spin-polarised): from 14 min to 20 min (both of those: 96 k-points, 6 steps) on 32 vCPUs, summing to 80 min.", "VASP, BEEF-vdW single point with band energies (20 atoms, 256 k-points, bands at 184 k-points, spin-polarised): 20 min on 32 vCPUs (Intel Xeon).", "Together these used 106 vCPU-hours."]}}